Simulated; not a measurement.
{"formula": "Ca2Ir2Ge", "space_group": "C2/c", "property": "surface energy and work function", "of": {"face": "(1 1 -1)", "termination": "Ca, with Ge at 0.15 Å beneath it as cut"}, "method": {"name": "r²SCAN on a slab", "program": "dft", "known_error": "In our r²SCAN tests, work functions were 0.2 eV too low on average and up to 0.7 (37 faces of 16 crystals), and five elements' mean surface energies within 21% of measurement; compounds' are untested."}, "notes": ["The surface stress is rough: in our test on one face of a metal, it went from 0.8 to 1.9 N/m with the mesh and the thickness.", "The slab is bare and stoichiometric. A learned potential (PET-OMat) chose its cut and starting positions, from which r²SCAN relaxed it. A reconstruction may have been missed, and no other thickness was tried.", "The values leave out spin–orbit coupling."], "values": {"surface_energy_J_per_m2": 1.03, "work_function_eV": 3.01, "tensile_surface_stress_averaged_over_directions_N_per_m": 1.0, "outer_atoms_move_out_from_slab_middle_A": {"Ca": -0.04}}, "structure": {"cell": {"a": 9.733, "b": 5.771, "c": 7.54, "beta": 101.5}, "sites": [["Ca", "8f", 0.1459, 0.1376, 0.1415], ["Ir", "8f", 0.1369, 0.3509, 0.5104], ["Ge", "4e", 0, 0.5815, 0.25]], "relaxed_in": "r²SCAN", "starting_structure": "a calculated one from the Open Quantum Materials Database", "slab": {"atoms": 30, "thickness_A": 12.9, "surface_cell": {"a": 5.66, "b": 8.62, "gamma": 80.5}}}, "ground_state": {"method": "r²SCAN", "program": "dft", "energy_above_hull_meV_per_atom": 0, "magnetic_order": "none"}, "notes_on_the_results": {"notes": ["The cut breaks 12.5 Ca–Ir (2.98 to 3.11 Å), 10.4 Ca–Ca (3.47 to 3.71 Å), 8.3 Ca–Ge (3.40 to 3.42 Å) and 4.2 Ir–Ge (2.48 Å) bonds per nm², besides 8.3 Ca–Ge (3.67 Å) contacts, for the two new faces together."]}, "run_times": {"this_property": ["The learned potential PET-OMat, first guess at the structure, which DFT may not use (10 atoms): 20 s on 4 vCPUs (Intel Xeon).", "The learned potential PET-OMat, screening and relaxations of candidate slabs, 3 runs (at most 112 atoms): from 30 s (1 face) to 2.9 min (15 faces) on 16 vCPUs (Intel Xeon), summing to 4.0 min.", "r²SCAN relaxation in a fixed cell, 4 runs (cell with vacuum): from 45 s (30 atoms, 35 k-points, 6 steps) to 81 s (40 atoms, 28 k-points, 7 steps) on 16 vCPUs (AMD EPYC), summing to 4.0 min.", "r²SCAN single point, 8 runs: from 16 s (10 atoms, 900 k-points) to 88 s (40 atoms, 60 k-points, cell with vacuum) on 16 vCPUs (AMD EPYC), summing to 6.5 min.", "Together these used 3.9 vCPU-hours.", "These runs were for 4 cuts of its faces together."]}}